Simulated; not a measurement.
{"formula": "Ba2Rh3IrSn4", "space_group": "P-4m2", "property": "Mössbauer parameters", "of": {"nucleus": "119Sn"}, "method": {"name": "r²SCAN", "program": "dft", "known_error": "In our tests its isomer shifts missed 27 measured ones by 0.12 mm/s on average, and its splittings were typically a quarter off, and too large for tin(II)."}, "notes": ["The parameters are for atoms at rest. Velocities are for the γ ray of 23.87 keV. The splitting has the sign of eQVzz, for the excited level's tabulated quadrupole moment Q of −132 mb (Stone, IAEA, INDC(NDS)-0833, 2021). A site's number counts its element's sites in the structure's order.", "The isomer shift is against CaSnO₃ or SnO₂, from the density at the nucleus by a straight line that is fitted to the measured shifts of 27 sites. How well it ranks similar crystals hasn't been tested.", "Spin–orbit coupling is left out, which can move the gradients at and beside Ir and Sn. In our tests it moved some heavy elements' by next to nothing, and Bi's in Bi₂Se₃ by over half."], "structure": {"cell": {"a": 4.604, "c": 10.995}, "sites": [["Ba", "2g", 0, 0.5, 0.2458], ["Rh", "1a", 0, 0, 0], ["Rh", "2g", 0, 0.5, 0.6268], ["Ir", "1b", 0.5, 0.5, 0], ["Sn", "1c", 0.5, 0.5, 0.5], ["Sn", "1d", 0, 0, 0.5], ["Sn", "2g", 0, 0.5, 0.8776]], "relaxed_in": "r²SCAN", "starting_structure": "a calculated one from the Alexandria database"}, "values": {"sites": {"Sn1": {"isomer_shift_mm_per_s": 1.85, "quadrupole_splitting_mm_per_s": 0.89, "Vzz_1e21_V_per_m2": -10.7, "asymmetry": 0, "Vzz_axis": "along c"}, "Sn2": {"isomer_shift_mm_per_s": 1.85, "quadrupole_splitting_mm_per_s": 0.83, "Vzz_1e21_V_per_m2": -10.0, "asymmetry": 0, "Vzz_axis": "along c"}, "Sn3": {"isomer_shift_mm_per_s": 1.76, "quadrupole_splitting_mm_per_s": 0.56, "Vzz_1e21_V_per_m2": -6.45, "asymmetry": 0.59, "Vzz_axis": "along c (towards a neighbouring Rh)"}}, "mean_isomer_shift_mm_per_s": 1.8}, "ground_state": {"method": "r²SCAN", "program": "dft", "energy_above_hull_meV_per_atom": 23, "magnetic_order": "none"}, "notes_on_the_results": {"notes": ["By Löwdin's projections, Sn1's valence shell holds 1.36 s and 2.55 p electrons, of which the p orbital along the axis of Vzz holds 0.94 electrons, and the two across it 0.80 each on average; Sn2's valence shell holds 1.36 s and 2.55 p electrons, of which the p orbital along the axis of Vzz holds 0.94 electrons, and the two across it 0.80 each on average; Sn3's valence shell holds 1.35 s and 2.70 p electrons, of which the p orbital along the axis of Vzz holds 0.96 electrons, and the two across it 0.87 each on average. These counts move charge from anions to cations, so they compare only between sites with like neighbours, and to about 0.03 electron. In our tests an imbalance of under 0.2 electron followed the gradient poorly. In a few test crystals an s electron was worth about +3.6 mm/s of shift, and a p electron −0.4."]}, "run_times": {"this_property": ["r²SCAN single point with electric field gradients (10 atoms, 1,620 k-points): 32 s on 16 vCPUs (AMD EPYC).", "r²SCAN single point with electric field gradients (10 atoms, 784 k-points): 69 s on 4 vCPUs (AMD EPYC).", "r²SCAN single point (10 atoms, 384 k-points): 51 s on 4 vCPUs (AMD EPYC).", "Together these used 17 vCPU-minutes."]}}